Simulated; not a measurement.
{"compound": "Nb(C9H18N)4", "formula": "C36H72N4Nb", "g_per_mol": 653.9, "ligands_with_charges_guessed_from_their_bond_lengths": {"C9H18N": "CC(C)(C)C(=[N-])C(C)(C)C, bound by 1 N"}, "crystal": "The start is a measured structure (at 103 K, Damon et al., 2015, doi:10.1021/acs.inorgchem.5b02017; COD 4346716). As it's used here, it's in Pnna and is made of molecules, with 4 C36H72N4Nb in a primitive cell.", "method": "Plane-wave PAW DFT in VASP 6.6.1, at 520 eV, without spin–orbit coupling. rev-vdW-DF2 relaxed the crystal, with its cell and in its starting symmetry unless a mode at Γ proved clearly unstable, and the free molecule. r²SCAN-D4, r²SCAN+rVV10 and, in all but the dearest crystals, PBE0-D4 are single points on those structures. The compound is taken to stay this crystal and to evaporate whole: melting, other crystal forms, the loss of a ligand and decomposition weren't calculated, so a value doesn't show that it can be sublimed. Each molecule is in a cube that keeps it over 9 Å from its images, with a dipole correction. The crystal's k-mesh is 1×1×1 for its energies, in a primitive cell of 15.2×15.5×16.5 Å, and repeats over at least 10.5 Å for its relaxation. PBE0's exact exchange is cut off at 7 Å in both phases. No larger or smaller molecule was tried in the vapour. Its vibrations weren't calculated, so it has no vapour pressure, and the crystal's stability is untested.", "known_errors": ["In a check against measurements, rev-vdW-DF2 met our marks for enthalpies and temperatures, but missed our mark for changes between like compounds. They're mostly halides, carbonyls, cyclopentadienyls and β-diketonates, with no amide or alkoxide. Some vibrations, single points and gases' shapes were redone after its first scores.", "On 69 measured crystals the enthalpy's mean error was 13% in rev-vdW-DF2, 13% in r²SCAN-D4, 19% in r²SCAN+rVV10 and 11% in PBE0-D4, with biases of +8%, +3%, +17% and +3%. Part of that is the measurements', as two of one compound differ by 13% on average, in the 39 that have several. In rev-vdW-DF2 the change between 92 like pairs was off by 14 kJ/mol (81% of its mean size), with the right sign in 40 of the 53 changes of 10 kJ/mol or more.", "On 29, the kelvins at which a measured pressure is reached were off by 8%, 12%, 8% and 12%, in that order of methods, and the pressures by a mean 1.0, 1.6, 1.0 and 1.7 powers of ten. For the 16 metal-organics, hypothetical packings included, log10 of the calculated pressure over the measured one averaged +1.2, +1.9, +0.1 and +2.4, and 9 M(acac)3's entropies of sublimation were 12 to 20% too high, which r²SCAN+rVV10's high enthalpies offset.", "Hypothetical packings were off by 24% in 25 enthalpies and 15% in 6 temperatures, in rev-vdW-DF2. The worst temperature, ZrBr4's, was off by -44%.", "A second DFT program, our DFT code, repeated 44 early crystals' static energies on the same structures. It differed by a mean 1.5% in r²SCAN+rVV10, but was always lower in rev-vdW-DF2: by 4 to 7% for compounds with carbon, and by up to 18% for halides.", "In small crystals, 680 eV (six tested) or finer grids (five) moved the static energies by 0.6% at most. Another 3 Å on the least vacuum and the mesh's least repeat (eleven) moved them by up to 0.3%, or 2% in SbI3. A larger cell for the vibrations moved six crystals' entropies by up to 1.6%, and their lowest optical modes by up to 7%, but in 39 whose first cell had forces of over 0.04 eV/Å it moved the entropy by up to 6%, and in 17 of those a low mode by 10 to 58%. ", "For a random 30 early molecules of over 35 atoms, a longer search of the gas's shapes, from another seed, gained at most 0.6 kJ/mol (0.3% of the static energy). "], "spin": {"net_unpaired_electrons": "1", "about": "The lowest that was found in r²SCAN, for the molecule in its starting shape. It's held in both phases, with the crystal's molecules parallel.", "others_in_kJ_per_mol_above_it": {"3": 275}}, "sublimation": [{"change": "Nb(C9H18N)4, crystal → Nb(C9H18N)4, gas", "static_energy_kJ_per_mol": {"rev-vdW-DF2": 176.4, "r²SCAN-D4": 149.3, "r²SCAN+rVV10": 179.1, "PBE0-D4": 139.9, "range": "39.2 kJ/mol, 24% of their mean size"}, "enthalpy_at_298_K_kJ_per_mol_guessed_as_2RT_less": {"rev-vdW-DF2": 171.5, "r²SCAN-D4": 144.4, "r²SCAN+rVV10": 174.2, "PBE0-D4": 135.0, "range": "39.2 kJ/mol, 25% of their mean size"}}], "parts_of_the_first_static_energy_kJ_per_mol": {"parting_the_rigid_molecules_in_rev-vdW-DF2": 179.0, "their_relaxing_in_the_gas_in_rev-vdW-DF2": -2.6, "the_D4_term_of_r²SCAN-D4": 113.4, "the_D4_term_of_PBE0-D4": 170.2}, "in_rev-vdW-DF2": {"mean_bonds_Å": {"measured": {"Nb–N": 1.938}, "relaxed_crystal": {"Nb–N": 1.941}, "gas": {"Nb–N": 1.943}}, "crystal": {"density_g_per_cm3": 1.115, "short_contacts_between_molecules_Å": {"H···H": 2.0, "C···H": 2.91, "C···C": 3.69}, "space_group": "Pnna", "hall_symbol": "-P 2a 2bc", "cell_Å_and_degrees": [16.516, 15.538, 15.183, 90.0, 90.0, 90.0], "fractional_sites": "Nb 0.5823 0.2500 0.7500; N 0.6324 0.2579 0.8654; N 0.5317 0.1376 0.7584; C 0.6616 0.2680 0.9426; C 0.5016 0.0625 0.7688; C 0.7969 0.2682 0.8675; C 0.7745 0.3678 0.9933; C 0.7874 0.2068 0.0179; C 0.6274 0.2636 0.1126; C 0.5606 0.3679 0.0074; C 0.5293 0.2106 0.0024; C 0.5343 0.8957 0.7702; C 0.6003 0.9989 0.8747; C 0.6337 0.0008 0.7138; C 0.3665 0.1370 0.7605; C 0.3767 0.9876 0.7057; C 0.3864 0.0189 0.8693; C 0.7539 0.2776 0.9565; C 0.5974 0.2768 0.0176; C 0.5648 0.9885 0.7810; C 0.4088 0.0504 0.7761; H 0.7750 0.3159 0.8196; H 0.7865 0.2039 0.8391; H 0.8626 0.2775 0.8765; H 0.8408 0.3739 0.0004; H 0.7539 0.4185 0.9476; H 0.7473 0.3803 0.0582; H 0.8540 0.2063 0.0135; H 0.7716 0.2167 0.0872; H 0.7655 0.1427 0.9976; H 0.5763 0.2746 0.1580; H 0.6762 0.3078 0.1320; H 0.6484 0.1971 0.1233; H 0.6061 0.4186 0.0179; H 0.5114 0.3775 0.0557; H 0.5355 0.3755 0.9406; H 0.5530 0.1443 0.0051; H 0.5006 0.2196 0.9377; H 0.4829 0.2177 0.0541; H 0.5157 0.8825 0.7019; H 0.4839 0.8793 0.8143; H 0.5844 0.8513 0.7856; H 0.6494 0.9516 0.8850; H 0.5540 0.9880 0.9258; H 0.6253 0.0642 0.8833; H 0.6809 0.9518 0.7249; H 0.6614 0.0649 0.7198; H 0.6112 0.9937 0.6458; H 0.3867 0.1860 0.8078; H 0.3004 0.1287 0.7677; H 0.3789 0.1615 0.6938; H 0.3992 0.0056 0.6398; H 0.3101 0.9912 0.7039; H 0.3931 0.9204 0.7183; H 0.4128 0.9558 0.8851; H 0.3199 0.0129 0.8750; H 0.4068 0.0653 0.9195"}, "gas": {"Nb(C9H18N)4": {"search": "The learned potential OrbMol-v2 relaxed 40 shaken starts, with any groups turned, and no other isomer tried. DFT relaxed the shape that it has in the crystal's start, and the potential's lowest. They ended within 0.3 kJ/mol.", "ligand_atoms_at_bonding_distance": "Nb has 4 N", "dipole_D": 0.0, "structure_Å": "Nb 0.000 0.000 0.000; N -1.292 -0.876 1.157; N 0.934 -0.704 -1.551; N -1.124 1.344 -0.839; N 1.482 0.236 1.234; C -2.063 -1.439 2.006; C 1.492 -1.085 -2.636; C -1.955 2.181 -1.331; C 2.527 0.343 1.961; C -1.579 -3.554 0.734; C -1.834 -3.677 3.198; C -3.839 -3.253 1.701; C -3.830 -0.989 3.922; C -1.407 -0.357 4.153; C -2.915 0.873 2.583; C 3.473 -0.587 -4.315; C 3.264 0.667 -2.199; C 1.554 1.005 -3.991; C 0.062 -3.142 -2.406; C 2.335 -3.389 -3.359; C 0.494 -2.239 -4.675; C -3.772 2.536 -3.220; C -4.094 0.901 -1.338; C -2.416 0.474 -3.142; C -0.778 3.879 0.103; C -1.629 4.594 -2.111; C -3.230 4.079 -0.210; C 2.295 2.817 1.569; C 4.570 1.838 1.687; C 3.133 2.047 3.769; C 4.129 -0.960 3.613; C 3.947 -1.549 1.176; C 2.067 -2.014 2.758; C -2.339 -2.961 1.927; C -2.581 -0.517 3.159; C 2.454 -0.045 -3.299; C 1.115 -2.444 -3.276; C -3.052 1.570 -2.265; C -1.914 3.670 -0.906; C 3.139 1.735 2.256; C 3.179 -1.008 2.405; H -0.496 -3.385 0.823; H -1.910 -3.107 -0.214; H -1.760 -4.641 0.689; H -2.007 -4.762 3.096; H -0.752 -3.518 3.327; H -2.341 -3.345 4.113; H -3.966 -4.320 1.455; H -4.459 -3.039 2.579; H -4.226 -2.666 0.851; H -4.038 -0.267 4.728; H -3.713 -1.974 4.393; H -4.716 -1.015 3.271; H -1.147 -1.311 4.638; H -1.683 0.362 4.943; H -0.516 0.021 3.629; H -3.731 0.808 1.846; H -2.044 1.319 2.084; H -3.238 1.542 3.398; H 4.037 0.265 -4.729; H 3.014 -1.112 -5.164; H 4.201 -1.260 -3.839; H 3.904 -0.048 -1.656; H 2.604 1.153 -1.467; H 3.912 1.433 -2.655; H 0.846 1.434 -3.265; H 0.980 0.569 -4.823; H 2.177 1.820 -4.399; H -0.844 -2.527 -2.299; H 0.448 -3.346 -1.397; H -0.221 -4.100 -2.871; H 1.990 -4.399 -3.632; H 2.838 -3.460 -2.380; H 3.073 -3.077 -4.106; H 0.199 -3.218 -5.088; H 1.182 -1.771 -5.390; H -0.411 -1.614 -4.609; H -3.082 2.956 -3.967; H -4.280 3.364 -2.710; H -4.543 1.971 -3.769; H -4.846 0.369 -1.945; H -4.621 1.638 -0.713; H -3.598 0.174 -0.675; H -3.192 0.008 -3.771; H -1.943 -0.305 -2.529; H -1.644 0.899 -3.804; H -0.911 3.250 0.995; H -0.761 4.935 0.420; H 0.198 3.632 -0.338; H -0.743 4.246 -2.667; H -1.413 5.610 -1.742; H -2.470 4.667 -2.809; H -4.109 3.995 -0.862; H -3.156 5.129 0.117; H -3.404 3.458 0.683; H 2.251 2.662 0.481; H 2.741 3.806 1.762; H 1.264 2.820 1.949; H 4.964 2.850 1.875; H 4.567 1.674 0.598; H 5.268 1.121 2.139; H 3.389 3.109 3.919; H 3.855 1.450 4.336; H 2.131 1.881 4.197; H 3.598 -0.680 4.535; H 4.979 -0.279 3.480; H 4.544 -1.969 3.769; H 4.351 -2.550 1.400; H 4.789 -0.897 0.898; H 3.269 -1.628 0.312; H 1.383 -2.167 1.912; H 2.518 -2.983 3.028; H 1.472 -1.659 3.614"}}}, "run_times": ["r²SCAN single point on a molecule, to choose its spin, in VASP, 2 runs (113 atoms): 259 to 445 s each on 32 vCPUs (AMD EPYC).", "rev-vdW-DF2 relaxation of a crystal and its cell in VASP (452 atoms): 9,385 s on 32 vCPUs (Intel Xeon).", "single points on a crystal, up to r²SCAN+rVV10, in VASP (452 atoms): 2,845 s on 32 vCPUs (Intel Xeon).", "single points on a crystal, up to PBE0, in VASP (452 atoms): 11,767 s on 32 vCPUs (AMD EPYC).", "rev-vdW-DF2 single point on a molecule in its crystal's shape, in VASP (113 atoms): 393 s on 32 vCPUs (AMD EPYC).", "a search of a molecule's shapes, with the learned potential OrbMol-v2 (113 atoms): 996 s on 8 vCPUs (AMD EPYC).", "rev-vdW-DF2 relaxation of a molecule in VASP, 2 runs (113 atoms): 1,747 to 3,213 s each on 32 vCPUs (AMD EPYC, Intel Xeon).", "single points on a molecule, up to r²SCAN+rVV10, in VASP (113 atoms): 4,100 s on 32 vCPUs (Intel Xeon).", "single points on a molecule, up to PBE0, in VASP (113 atoms): 5,530 s on 32 vCPUs (AMD EPYC)."]}